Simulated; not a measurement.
{"material": "ZnO with Ge on 2.08% of the cation sites and compensating vacancies on 2.08% of the cation sites, stress-free", "wanted": "its permittivity, stiffness and piezoelectric constants", "series": ["ZnO with 1 X on cation sites and 1 cation vacancy, in a cell of 48 formula units, stress-free: the element X changes", "ZnO with n Ge on cation sites and n cation vacancies, in a cell of 48 formula units, stress-free: the number n changes"], "method": "Plane-wave PAW DFT in our DFT code, at 0 K, in a neutral periodic cell of 48 formula units, Zn46GeO48, with a smooth cutoff centred at 570 eV (510 in HSE06). Structures were searched with the learned potential PET-MAD, and relaxed on the forces of r²SCAN+rVV10. The cations are in one fixed quasi-random arrangement. Vacancies and guest anions are on the lowest sites that a search of the stress-free phase found. The cell's a and c are relaxed, and it keeps its hexagonal shape. Values in r²SCAN, PBEsol, LDA and HSE06 are each relaxed again in that functional, on its own lattice. Gaps are between the last filled and the first empty level on four k-points that include Γ, after a search for lower electronic states. Optical permittivities and Born charges are by perturbation theory, on k-points that our DFT code refines. The ions' harmonic response, the stiffness and the Berry phases are by finite differences on a shifted 2×2×2 k-mesh, and in HSE06 on those four points.", "definitions": "Permittivities are relative and at fixed strain, stiffnesses are at fixed field, and piezoelectric constants are the proper ones. All are those of one domain, with no part from moving walls, hopping defects or a change of phase. Axis 3 is c, from a cation to the anion that it bonds along c, and the tensors are averaged about it. d33f = e33/C33 and e31f = e31 − e33·C13/C33 are a clamped film's, kt² = e33²/(e33² + ε₀·ε33·C33), and the sound speed is the longitudinal one at open circuit. The effective polar frequency is that at which one vibration with all the Born charges' strength would give the ions' part of the permittivity. The shifts are means along axis 3, for a field or a strain along it, and linearity is tested only there. Coordinations are Hoppe's effective ones.", "known_errors": ["Mean errors of r²SCAN+rVV10 against measurements at room temperature, with marks that were set beforehand: undoped wurtzites' stiffness, 5% on 15 values (mark 10%); undoped wurtzites' piezoelectric constants, 17% on 6 values (mark 20%); undoped wurtzites' static permittivity, 8% on 5 values (mark 15%); d33 in wurtzite alloys other than AlScN, 57% on 4 values (mark 30%), which misses; their gain in d33, 37% on 6 changes with doping (mark 50%); wurtzites' optical permittivity, 12% on 11 values (mark 10%) and 37% on 5 changes with doping (mark 50%), which misses.", "For ZnO and its alloys alone, the sizes were off by these amounts: static permittivity +12 to +18% (2 values); constants e +9 to +43% (3 values); constants d +71 to +122% (2 values); stiffness −19 to +14% (5 values); optical permittivity +13 to +20% (7 values).", "Most alloys' measured values are films' or resonators', and laboratories differ by up to about half, so that error may not all be the method's. Strained films, GaN's piezoelectric constants and hosts other than AlN, GaN and ZnO weren't checked against measurements.", "Against denser k-meshes, in three alloys, the semilocal permittivities, stiffnesses and e33 moved by 0.2% at most, and the shears' e by under 2%.", "In 8 polar cells VASP, along our DFT code's patterns of shifts, differed on average by 12.6% in the ions' part of ε33, 1.2% in e33 and 0.3% in C33.", "In 12 nitride alloys, the standard deviation between two or three quasi-random arrangements was 0 to 8% in e33, 1 to 12% in d33f and 0 to 5% in ε33."], "phases": {"wurtzite": {"static_permittivity_33": {"r²SCAN+rVV10": 9.92, "r²SCAN": 10.04, "PBEsol": 11.26, "LDA": 10.53, "HSE06": 9.45}, "static_permittivity_11": {"r²SCAN+rVV10": 8.93, "r²SCAN": 9.01, "PBEsol": 10.21, "LDA": 9.59, "HSE06": 8.33}, "optical_permittivity_33": {"r²SCAN+rVV10": 4.42, "r²SCAN": 4.36, "PBEsol": 5.3, "LDA": 5.1, "HSE06": 3.74}, "optical_permittivity_11": {"r²SCAN+rVV10": 4.35, "r²SCAN": 4.29, "PBEsol": 5.21, "LDA": 5.02, "HSE06": 3.68}, "e33_C_per_m2": {"r²SCAN+rVV10": 1.31, "r²SCAN": 1.24, "PBEsol": 1.22, "LDA": 1.29, "HSE06": 1.15}, "e31_C_per_m2": {"r²SCAN+rVV10": -0.67, "r²SCAN": -0.64, "PBEsol": -0.64, "LDA": -0.69, "HSE06": -0.56}, "e15_C_per_m2": {"r²SCAN+rVV10": -0.52, "r²SCAN": -0.49, "PBEsol": -0.48, "LDA": -0.52, "HSE06": -0.42}, "d33_pm_per_V": {"r²SCAN+rVV10": 13.2, "r²SCAN": 12.1, "PBEsol": 12.1, "LDA": 12.1, "HSE06": 10.3}, "d31_pm_per_V": {"r²SCAN+rVV10": -6.6, "r²SCAN": -6.0, "PBEsol": -6.2, "LDA": -6.2, "HSE06": -5.0}, "d15_pm_per_V": {"r²SCAN+rVV10": -14.8, "r²SCAN": -13.2, "PBEsol": -13.8, "LDA": -14.3, "HSE06": -10.1}, "d33f_pm_per_V": {"r²SCAN+rVV10": 6.33, "r²SCAN": 6.02, "PBEsol": 6.04, "LDA": 5.81, "HSE06": 5.6}, "e31f_C_per_m2": {"r²SCAN+rVV10": -1.36, "r²SCAN": -1.26, "PBEsol": -1.24, "LDA": -1.34, "HSE06": -1.1}, "thickness_coupling_kt2_percent": {"r²SCAN+rVV10": 8.6, "r²SCAN": 7.8, "PBEsol": 6.9, "LDA": 7.4, "HSE06": 7.1}, "C33_GPa": {"r²SCAN+rVV10": 207, "r²SCAN": 206, "PBEsol": 202, "LDA": 222, "HSE06": 205}, "C11_GPa": {"r²SCAN+rVV10": 196, "r²SCAN": 195, "PBEsol": 188, "LDA": 204, "HSE06": 199}, "C12_GPa": {"r²SCAN+rVV10": 122, "r²SCAN": 117, "PBEsol": 113, "LDA": 126, "HSE06": 111}, "C13_GPa": {"r²SCAN+rVV10": 108, "r²SCAN": 103, "PBEsol": 100, "LDA": 112, "HSE06": 96}, "C44_GPa": {"r²SCAN+rVV10": 35, "r²SCAN": 37, "PBEsol": 35, "LDA": 36, "HSE06": 41}, "sound_speed_along_c_km_per_s": {"r²SCAN+rVV10": 6.32, "r²SCAN": 6.31, "PBEsol": 6.19, "LDA": 6.39, "HSE06": 6.3}, "gap_eV": {"r²SCAN+rVV10": 1.1, "r²SCAN": 1.14, "PBEsol": 0.61, "LDA": 0.7, "HSE06": 2.36}, "lattice_constants_A": {"r²SCAN+rVV10": [3.227, 5.192], "r²SCAN": [3.238, 5.208], "PBEsol": [3.232, 5.209], "LDA": [3.19, 5.149], "HSE06": [3.253, 5.218]}, "what_explains_them_in_r²SCAN+rVV10": {"c_over_a": 1.609, "mean_u": 0.3801, "least_and_most_buckling_of_a_column_A": [0.48, 0.71], "volume_per_cation_site_A3": 23.42, "density_g_per_cm3": 5.685, "by_element": {"Zn": {"coordination": 4.0, "bond_A": 1.964, "bader_charge_e": 1.29, "born_charge_11_33_e": [2.08, 2.13], "shift_against_O_pm_per_MV_per_cm": 0.35, "shift_against_O_pm_per_percent_of_strain": 1.38}, "Ge": {"coordination": 4.0, "bond_A": 1.774, "bader_charge_e": 2.43, "born_charge_11_33_e": [3.16, 3.47], "shift_against_O_pm_per_MV_per_cm": 0.29, "shift_against_O_pm_per_percent_of_strain": 0.58}, "O": {"coordination": 3.9, "bond_A": 1.957, "bader_charge_e": -1.29, "born_charge_11_33_e": [-2.06, -2.11]}}, "vacancies'_and_guest_anions'_sites": [{"what": "cation vacancy", "bonded_sites": ["O", "O", "O", "O"], "nearest_dopant_A": 3.2}], "effective_polar_frequency_11_33_per_cm": [391, 366], "ions'_part_of_the_permittivity_33": {"linear": 5.5, "between fields of ±1 MV/cm": 5.5}, "with_the_ions_clamped": {"e33_C_per_m2": -0.66, "C33_GPa": 310}, "ions'_part_of_e33_C_per_m2": {"linear": 1.98, "between strains of ±0.5%": 1.98}}}}, "changes": {"from": "ZnO, stress-free", "the wurtzite phase's static permittivity along c": {"r²SCAN+rVV10": 0.4, "r²SCAN": 0.39, "PBEsol": 0.4, "LDA": 0.42, "HSE06": 0.41, "methods_agree_on_the_sign": "yes"}, "the wurtzite phase's e33, in C/m²": {"r²SCAN+rVV10": -0.02, "r²SCAN": -0.02, "PBEsol": -0.03, "LDA": -0.03, "HSE06": -0.01, "methods_agree_on_the_sign": "too close to tell"}, "the wurtzite phase's d33 with its plane clamped, in pm/V": {"r²SCAN+rVV10": 0.38, "r²SCAN": 0.31, "PBEsol": 0.29, "LDA": 0.3, "HSE06": 0.3, "methods_agree_on_the_sign": "yes"}, "the wurtzite phase's thickness coupling kt², in %": {"r²SCAN+rVV10": 0.0, "r²SCAN": 0.0, "PBEsol": 0.0, "LDA": -0.1, "HSE06": 0.0, "methods_agree_on_the_sign": "too close to tell"}, "the wurtzite phase's C33, in GPa": {"r²SCAN+rVV10": -16, "r²SCAN": -15, "PBEsol": -15, "LDA": -17, "HSE06": -14, "methods_agree_on_the_sign": "yes"}}, "r²SCAN+rVV10_structure_of_the_wurtzite_phase": {"cell_A": [[9.682, 0.0, 0.0], [0.0, 11.18, 0.0], [0.0, 0.0, 10.383]], "fractional_positions": {"Zn": "0.9988 0.0004 0.9987; 0.1670 0.2496 0.0021; 0.9983 0.1673 0.2492; 0.1670 0.4182 0.2504; 0.9847 0.0053 0.5024; 0.1635 0.2511 0.5029; 0.9984 0.1682 0.7514; 0.1673 0.4162 0.7525; 0.0003 0.5002 0.0011; 0.1663 0.7506 0.0028; 0.9971 0.6675 0.2513; 0.1631 0.9181 0.2487; 0.0018 0.4981 0.5006; 0.1651 0.7481 0.5002; 0.0006 0.6660 0.7502; 0.1617 0.9149 0.7518; 0.3342 0.9990 0.0030; 0.5019 0.2499 0.9999; 0.3348 0.1667 0.2455; 0.5005 0.4155 0.2513; 0.5104 0.2487 0.5015; 0.3354 0.1698 0.7526; 0.5007 0.4174 0.7506; 0.3340 0.5002 0.0016; 0.5005 0.7505 0.0019; 0.3342 0.6676 0.2512; 0.5051 0.9193 0.2496; 0.3336 0.5014 0.5021; 0.5017 0.7493 0.5010; 0.3328 0.6664 0.7529; 0.5087 0.9142 0.7481; 0.6678 0.0006 0.9901; 0.8328 0.2511 0.9985; 0.6688 0.1632 0.2517; 0.8333 0.4155 0.2509; 0.8297 0.2477 0.4982; 0.6689 0.1653 0.7443; 0.8335 0.4180 0.7492; 0.6669 0.5000 0.0007; 0.8335 0.7500 0.9975; 0.6678 0.6666 0.2494; 0.8303 0.9173 0.2496; 0.6664 0.4982 0.4984; 0.8326 0.7500 0.5001; 0.6670 0.6664 0.7497; 0.8308 0.9172 0.7438", "Ge": "0.3343 0.9978 0.4992", "O": "0.0010 0.0015 0.1881; 0.1684 0.2501 0.1929; 0.0024 0.1683 0.4393; 0.1701 0.4139 0.4407; 0.0023 0.0020 0.6904; 0.1686 0.2487 0.6909; 0.0013 0.1677 0.9405; 0.1676 0.4159 0.9420; 0.0005 0.5003 0.1908; 0.1662 0.7518 0.1936; 0.0033 0.6638 0.4407; 0.1787 0.9265 0.4476; 0.0025 0.4995 0.6906; 0.1678 0.7512 0.6893; 0.0022 0.6666 0.9400; 0.1684 0.9173 0.9390; 0.3326 0.9995 0.1931; 0.4990 0.2494 0.1898; 0.3330 0.1499 0.4461; 0.4966 0.4156 0.4412; 0.3327 0.9997 0.6719; 0.4985 0.2508 0.6898; 0.3335 0.1648 0.9399; 0.4997 0.4169 0.9404; 0.3342 0.5010 0.1914; 0.5004 0.7518 0.1923; 0.3325 0.6676 0.4412; 0.4725 0.9158 0.4396; 0.3328 0.5004 0.6919; 0.4982 0.7489 0.6899; 0.3328 0.6672 0.9425; 0.4963 0.9158 0.9385; 0.6664 0.9995 0.1822; 0.8343 0.2506 0.1874; 0.6675 0.1757 0.4334; 0.8352 0.4182 0.4403; 0.6666 0.0008 0.7048; 0.8354 0.2524 0.6890; 0.6670 0.1695 0.9382; 0.8339 0.4185 0.9392; 0.6663 0.4994 0.1907; 0.8327 0.7485 0.1864; 0.6649 0.6662 0.4398; 0.8562 0.9034 0.4293; 0.6662 0.5001 0.6888; 0.8345 0.7479 0.6904; 0.6654 0.6665 0.9395; 0.8363 0.9154 0.9377"}}, "run_times": ["one phase's search with PET-MAD, and its r²SCAN+rVV10 relaxations in our DFT code, 2 runs (95 atoms): 382 to 634 s each on 8 vCPUs (AMD EPYC).", "r²SCAN+rVV10 relaxations and responses to fields and strains, for 1 phase, in our DFT code (95 atoms): 6,115 s on 16 vCPUs (Intel Xeon).", "the phases relaxed again in r²SCAN, in our DFT code, with steps from PET-MAD (95 atoms): 59 s on 8 vCPUs (Intel Xeon).", "r²SCAN relaxations and responses to fields and strains, for 1 phase, in our DFT code (95 atoms): 2,312 s on 16 vCPUs (AMD EPYC).", "the phases relaxed again in PBEsol, in our DFT code, with steps from PET-MAD (95 atoms): 72 s on 8 vCPUs (Intel Xeon).", "PBEsol relaxations and responses to fields and strains, for 1 phase, in our DFT code (95 atoms): 2,065 s on 16 vCPUs (AMD EPYC).", "the phases relaxed again in LDA, in our DFT code, with steps from PET-MAD (95 atoms): 88 s on 8 vCPUs (Intel Xeon).", "LDA relaxations and responses to fields and strains, for 1 phase, in our DFT code (95 atoms): 3,217 s on 16 vCPUs (AMD EPYC 9755).", "HSE06 relaxations and responses to fields and strains, for 1 phase, in our DFT code (95 atoms): 211 s on one H100."]}